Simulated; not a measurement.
{"formula": "FePd9Cu2", "space_group": "P4/mmm", "property": "band gap", "method": {"name": "HSE06, without phonons or spin–orbit coupling", "program": "dft", "known_error": "In our tests HSE06 closed several narrow gaps, of up to 0.3 eV, and an optical one of 0.75 eV. A zero can also be false where the real crystal has a lower symmetry."}, "notes": ["The remaining notes are on the crystal's structure and ground state.", "r²SCAN puts the magnetic metals Cr, Fe and Co too low in energy beside many of their compounds, so one that has been made can seem unstable, most of all where that element is among its competing phases.", "r²SCAN can give a metal moments that are too large, or that the real one lacks, and can choose the wrong order."], "caution": "The crystal's structure or ground state is in some doubt; see the notes after the results.", "structure": {"cell": {"a": 3.859, "c": 11.472}, "sites": [["Fe", "1a", 0, 0, 0], ["Pd", "1c", 0.5, 0.5, 0], ["Pd", "2e", 0, 0.5, 0.5], ["Pd", "2h", 0.5, 0.5, 0.3328], ["Pd", "4i", 0, 0.5, 0.1656], ["Cu", "2g", 0, 0, 0.3345]], "relaxed_in": "r²SCAN", "starting_structure": "a calculated one from the Alexandria database"}, "values": {"band_gap_eV": 0.0}, "ground_state": {"method": "r²SCAN", "program": "dft", "energy_above_hull_meV_per_atom": 25, "band_gap_eV": 0.0, "magnetic_order": "antiferromagnetic", "kind_of_order_is_decided_in_this_method": false}, "notes_on_the_results": {"notes": ["The remaining notes are on the crystal's structure and ground state.", "The magnetic order is undecided, since the lowest states are too close to rank with confidence."]}, "run_times": {"this_property": ["HSE06 single point with band energies (24 atoms, 50 k-points, bands at 8 k-points, spin-polarised): 2.5 min on 32 vCPUs (AMD EPYC).", "HSE06 single point (24 atoms, 50 k-points, spin-polarised): 5.8 min on 16 vCPUs (AMD EPYC).", "Together these used 2.9 vCPU-hours."]}}